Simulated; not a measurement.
{"fragment": "Mo(CO)5", "formula": "MoC5O5", "covered_by": "Cl*, 4 in the cell, or 2.4 a nm²", "face": "tetragonal MoSi₂(112)", "about": "Part of a network of reactions for the thermal atomic layer deposition of MoSi2 on itself. The slab was cut from the crystal at rev-vdW-DF2's lattice (a = 3.215, c = 7.867 Å), and is 8.3 Å thick, with its lowest 57% of atoms held and Si outermost. In rev-vdW-DF2 it had the lowest surface energy of 19 endings of 9 low-index faces that aren't polar, each in its smallest cell, at chemical potentials midway between those of the film's equilibria with its two neighbouring solids. In rev-vdW-DF2's tests of this slab with Cl, CO and an adatom, a finer k-mesh than the energies' moved an energy of adsorption by up to 0.02 eV (1.8%), a wider cell (where the site was the same) by 0.03 eV (2.3%), and more held layers by 0.09 eV (7.4%), where the percentages are of those energies' mean size. Its outer atoms shift off their symmetric places, in patterns that lie within 0.02 eV a cell of one another. The film is taken to be this form of the crystal, though it may grow in another, or be amorphous.", "method": "Plane-wave PAW DFT in our DFT code. rev-vdW-DF2 made the structures and vibrations, from starts that learned potentials proposed, and r²SCAN+rVV10, optB88-vdW and RPBE are single points on those structures. optB88-vdW is close kin to rev-vdW-DF2, so their agreement shows little. RPBE has no dispersion, so it binds large fragments too weakly, to the slab and to each other. A star marks what is adsorbed. Energies are electronic, with no zero-point energy unless they say so. PET-MAD ran with D3 dispersion. The slab is Mo32Si80, with its lowest 64 atoms held, in a cell of 1.65 nm² by 27.5 Å, with a dipole correction. Its k-mesh is 2×2 shifted for structures and 2×2 shifted for energies, which are extrapolated from a Gaussian smearing of 0.2 eV. Each energy had a search for lower electronic states. rev-vdW-DF2's also tested for a magnet, and the other methods have spin only where it found one. In a bond or a structure the slab's atoms are marked (s) and the layer's (l), and z is from the slab's highest atom under the layer alone. Atoms count as bonded within 1.22 times the sum of their covalent radii plus 0.1 Å, and hollows of different stacking aren't told apart. Wavenumbers are with the slab held still, so by the reduced mass the stretch of a bond to one of its atoms is too low, by up to about half where that atom is much the lighter. The layer is held still too, so the stretch of a heavy atom's bond to one of its light atoms can be several times too low. The layer's copies are spectators, and whatever the equation names is added to them. Every structure has that same count, which stay whole on the slab but are arranged anew, and its energy is taken against the layer alone, as its own search arranged it, which needn't be the lowest way. What is added can squeeze the spectators into the rest of a small cell, which can cost more than on a wide face at this coverage. Only a metal atom that is added, bare or in a complex, may bond to spectators, and not if one of its ligands is their like. Any other bond to one counts as another species, and so as another step. Whether such a layer would form, or last at a process's temperature, isn't tested here.", "the_layer_alone_in_rev-vdW-DF2": {"copies_by_their_bonds": {"Cl to 1 Si": 4}}, "known_errors": ["Against 9 binding energies of H, O and small molecules on Ru, Rh and Ir, derived from measurements, the mean absolute error was 0.33 eV (29% of the mean size) in rev-vdW-DF2, 0.49 (43%) in r²SCAN+rVV10, 0.33 (29%) in optB88-vdW and 0.29 (25%) in RPBE. In rev-vdW-DF2, all of them were too strong. RPBE's error is mostly that of NH₃ and two alkanes, which it binds too weakly or not at all. In rev-vdW-DF2, 7 differences between them of over 0.2 eV (0.61 on average) were 25% off, and 100% had the right sign. So rev-vdW-DF2 missed our pass mark (0.2 eV and 25%, with differences under 50% off and 85% right in sign). Trends between faces are barely tested. No measured case had a halogen, a precursor or a large ligand, or was on Mo or a compound.", "In all 26 whole reactions that were checked against tabulated enthalpies (of metal halides, carbonyls and RuO₄), all four methods put the way from the gaseous precursor to the film too far uphill, by a mean 1.6 to 1.9 eV a molecule (47% to 57% of the mean size). Their spread doesn't show this error, and how it's shared among the steps is unknown.", "That check is of clean faces. Among spectators only two values were checked, water's binding among O on Ru and CO's barrier to burning among O on Rh (with 0.44 of a layer, against the measured 0.5), and the mean absolute error was 0.18 eV (20% of the mean size) in rev-vdW-DF2, 0.33 (37%) in r²SCAN+rVV10, 0.18 (21%) in optB88-vdW and 0.27 (30%) in RPBE. These are too few for a pass.", "A lower arrangement may exist. A fragment that is no step's reactant has seldom had such a start.", "Of 161 random states and tops on covered faces, a search twice as long from another seed found one lower by over 0.1 eV for 29 (18%), by 1.12 eV at most, and only a higher one for 25. It found one for 1 of the 2 that had none.", "In 14 random cases with no spin in the narrower cells, VASP's r²SCAN+rVV10 gave the saddles' heights over their two ends within 0.008 eV of this program's on average (1.0% of their mean size), and 0.04 eV at worst."], "search": "The learned potential PET-MAD relaxed 56 starts, and then 32 changes to the lowest. Some were set aside, as it broke up (2 starts); one of the slab's atoms left its site (1 start). Another learned potential relaxed the lowest again. DFT relaxed 4 of the proposed structures.", "reaction": "Mo(solid) + 5 CH4(g) + 5 H2O(g) → Mo(CO)5* + 15 H2(g)", "its_energy_eV": {"covered": {"rev-vdW-DF2": 8.52, "r²SCAN+rVV10": 9.84, "optB88-vdW": 7.82, "RPBE": 10.09, "range": "2.27 eV, 25% of their mean size (2.02 eV without RPBE)", "signs": "agree"}, "clean": {"rev-vdW-DF2": 8.42, "r²SCAN+rVV10": 9.7, "optB88-vdW": 7.75, "RPBE": 9.77}}, "rise_from_the_clean_face_eV": {"rev-vdW-DF2": 0.1, "r²SCAN+rVV10": 0.15, "optB88-vdW": 0.07, "RPBE": 0.31, "range": "0.24 eV, 152% of their mean size (0.08 eV without RPBE)", "signs": "agree"}, "in_rev-vdW-DF2": {"bonded": "Mo to 1 Si", "bonded_on_the_clean_face": "Mo to 1 Si", "bonds_to_the_slab_Å": {"Mo1–Si(s)": [2.64]}, "own_bonds_Å": {"Mo1–C2": 1.99, "C2–O3": 1.15, "Mo1–C4": 2.08, "C4–O5": 1.15, "Mo1–C6": 2.04, "C6–O7": 1.15, "Mo1–C8": 2.04, "C8–O9": 1.15, "Mo1–C10": 2.07, "C10–O11": 1.15}, "bader_charge_e": -0.07, "bader_charges_e": {"Mo1": 1.24, "C2": 0.88, "O3": -1.09, "C4": 0.84, "O5": -1.1, "C6": 0.82, "O7": -1.1, "C8": 0.83, "O9": -1.12, "C10": 0.84, "O11": -1.11}, "work_function_eV": {"the_layer_alone": 5.33, "with_it": 5.37}, "wavenumbers_cm-1": "32 35 48 57 65 79 83 87 92 95 104 105 123 333 362 367 381 388 403 412 455 460 488 489 523 560 567 595 1940 1958 1977 1984 2044", "to_the_nearest_spectators_Å": ["O5–Cl(l) 3.42", "O11–Cl(l) 3.45", "O7–Cl(l) 3.51"], "structure_Å": "Mo1 0.00 0.00 2.17; C2 0.03 0.09 4.16; O3 0.08 0.18 5.31; C4 -1.92 -0.74 2.46; O5 -2.93 -1.15 2.83; C6 1.92 0.63 2.46; O7 2.98 0.95 2.77; C8 -0.77 1.89 2.30; O9 -1.22 2.93 2.52; C10 0.64 -1.96 2.36; O11 0.92 -3.04 2.66; Si(s) 1.06 0.91 -0.07; Cl(l) -5.50 0.99 2.10; Cl(l) 4.24 -2.29 2.10; Cl(l) 4.20 4.17 2.11"}, "run_times": ["a search for a fragment's layers with the learned potential PET-MAD (136 atoms): 4,446 s on 16 vCPUs (AMD EPYC).", "anneals by molecular dynamics, and relaxations with a learned potential, and not DFT (116 atoms): 113 s on one shared H100.", "relaxations with a learned potential, and not DFT, 2 runs (116 to 127 atoms): 2 to 3 s each on one shared H100.", "rev-vdW-DF2 relaxation of a slab in our DFT code, 8 runs (116 to 127 atoms): 86 to 1,517 s each on 16 vCPUs (AMD EPYC, Intel Xeon).", "rev-vdW-DF2 single point on a slab in our DFT code, with a search for lower electronic states, 5 runs (116 to 127 atoms): 46 to 298 s each on 16 vCPUs (AMD EPYC, Intel Xeon).", "a search for a fragment's poses with the learned potential PET-MAD (123 atoms): 1,626 s on 16 vCPUs (AMD EPYC).", "a search for a fragment's poses among spectators with the learned potential PET-MAD (127 atoms): 430 s on 16 vCPUs (AMD EPYC).", "r²SCAN+rVV10 single point on a slab in our DFT code, with a search for lower electronic states, 2 runs (116 to 127 atoms): 131 to 194 s each on 16 vCPUs (AMD EPYC, Intel Xeon).", "optB88-vdW single point on a slab in our DFT code, with a search for lower electronic states, 2 runs (116 to 127 atoms): 35 to 46 s each on 16 vCPUs (AMD EPYC).", "RPBE single point on a slab in our DFT code, with a search for lower electronic states, 2 runs (116 to 127 atoms): 43 to 44 s each on 16 vCPUs (AMD EPYC, Intel Xeon).", "rev-vdW-DF2 force constants of an adsorbate by finite differences in our DFT code, 2 runs (127 atoms): 544 to 1,618 s each on 16 vCPUs (AMD EPYC)."]}